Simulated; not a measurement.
{"formula": "NaLiSi2O5·2H2O", "space_group": "C2/c", "property": "dielectric response", "method": {"name": "r²SCAN perturbation theory, at 0 K", "program": "dft"}, "notes": ["Harmonic stretches of bonds to H lie several per cent above the real ones.", "Any group that turns in the real crystal, and would add to the static permittivity, is held here in one orientation.", "The indices and the reflectance, at normal incidence, hold well below the gap and above the vibrations, and the polarisability is by Clausius and Mossotti's relation. A single permittivity is a mean over directions, and the single index and the reflectance follow from the mean electronic permittivity. The principal indices are listed lowest first, and the birefringence is their spread.", "Tensors have x along a and y in the plane of a and b, and a Born tensor is that of the atom at its site's listed position, with a row for each direction of the field. An element's sites are numbered in the structure's order.", "The listed frequencies are harmonic, at Γ and transverse, with each degenerate set given once. Stability away from Γ wasn't calculated.", "The remaining notes are on the crystal's structure and ground state.", "The gap in r²SCAN is typically 20 to 30% too narrow, by our tests."], "values": {"static_permittivity": 5.24, "electronic_permittivity": 2.33, "ionic_permittivity": 2.91, "refractive_index": 1.53, "principal_refractive_indices": [1.525, 1.525, 1.528], "birefringence": 0.004, "reflectance_below_the_gap": 0.043, "electronic_polarisability_Å3_per_formula_unit": 10.9, "static_permittivity_tensor": [[4.89, 0, 0.36], [0, 5.31, 0], [0.36, 0, 5.53]], "electronic_permittivity_tensor": [[2.33, 0, 0], [0, 2.33, 0], [0, 0, 2.34]], "born_charges_e": [{"site": "Na", "mean": 1.1, "tensor": [[1.12, 0, 0.05], [0, 1.12, 0], [0.02, 0, 1.06]]}, {"site": "Li", "mean": 1.0, "tensor": [[1.18, 0, 0.02], [0, 0.84, 0], [0.05, 0, 0.99]]}, {"site": "H1", "mean": 0.54, "tensor": [[0.35, -0.01, -0.03], [0.03, 0.69, 0.28], [0.01, 0.27, 0.58]]}, {"site": "H2", "mean": 0.52, "tensor": [[0.69, 0.16, 0.21], [0.2, 0.39, 0.07], [0.22, 0.05, 0.48]]}, {"site": "Si", "mean": 3.12, "tensor": [[2.93, 0.23, -0.17], [0.14, 3.18, -0.21], [-0.25, 0.08, 3.24]]}, {"site": "O1", "mean": -1.77, "tensor": [[-1.75, -0.94, 0.26], [-1.09, -2.41, 0.32], [0.29, 0.24, -1.15]]}, {"site": "O2", "mean": -1.61, "tensor": [[-1.93, 0.02, -0.07], [0.06, -1.44, -0.12], [-0.06, -0.14, -1.47]]}, {"site": "O3", "mean": -1.0, "tensor": [[-0.97, -0.11, -0.08], [-0.15, -1.03, -0.18], [-0.11, -0.13, -1.02]]}, {"site": "O4", "mean": -1.73, "tensor": [[-1.35, -0.21, -0.02], [-0.26, -1.58, 0.63], [0.01, 0.64, -2.26]]}], "infrared_active_frequencies_cm-1": [74, 86, 113, 136, 137, 162, 171, 180, 191, 197, 230, 241, 244, 278, 309, 324, 339, 367, 390, 415, 433, 460, 487, 505, 511, 568, 655, 662, 696, 704, 705, 730, 760, 959, 961, 1009, 1012, 1169, 1199, 1645, 1679, 3493, 3500, 3597, 3612], "permittivity_that_each_adds": [0.05, 0.21, 0.08, 0.18, 0.16, 0.04, 0.11, 0.07, 0.05, 0.0, 0.1, 0.01, 0.01, 0.03, 0.08, 0.03, 0.04, 0.0, 0.09, 0.02, 0.31, 0.18, 0.13, 0.01, 0.15, 0.18, 0.05, 0.02, 0.0, 0.03, 0.01, 0.01, 0.02, 0.14, 0.02, 0.08, 0.1, 0.02, 0.03, 0.01, 0.0, 0.01, 0.0, 0.0, 0.01], "other_optical_frequencies_cm-1": [122, 133, 134, 153, 158, 164, 174, 175, 207, 212, 262, 263, 291, 299, 333, 346, 375, 392, 411, 429, 466, 553, 577, 608, 649, 651, 675, 682, 699, 744, 750, 785, 958, 1004, 1058, 1072, 1660, 1673, 3494, 3512, 3596, 3607], "highest_polar_longitudinal_frequency_cm-1": 3644}, "measured": ["Measured: refractive index 1.516 (silinaite, at 589 nm, middle principal value).", "Measured: refractive index 1.515 (silinaite, at 589 nm, least principal value)."], "structure": {"cell": {"a": 14.35, "b": 8.283, "c": 5.031, "beta": 97.24}, "sites": [["Na", "4e", 0, 0.6416, 0.25], ["Li", "4e", 0, 0.0079, 0.25], ["H", "8f", 0.0847, 0.3051, 0.2692], ["H", "8f", 0.1566, 0.3967, 0.4733], ["Si", "8f", 0.1862, 0.0977, 0.0606], ["O", "4c", 0.25, 0.25, 0], ["O", "8f", 0.0761, 0.1299, 0.0131], ["O", "8f", 0.0905, 0.3916, 0.4021], ["O", "8f", 0.2199, 0.0498, 0.3754]], "relaxed_in": "r²SCAN", "starting_structure": "a measured one from the Crystallography Open Database"}, "ground_state": {"method": "r²SCAN", "program": "dft", "energy_above_hull_meV_per_atom": 0, "magnetic_order": "none"}, "notes_on_the_results": {"notes": ["Of the 2.91 that the ions add to the mean permittivity, 0.31 comes from the vibration at 433 cm⁻¹ (kinetic energy 51% O and 40% Li). The lowest vibration that adds 0.1 or more is at 86 cm⁻¹ (57% O and 29% Na), and adds 0.21. The polar vibrations' mean frequency, weighted by what each adds and taken over inverse squares, is 199 cm⁻¹. That leaves out those under 86 cm⁻¹, which together add only 0.05.", "The lowest optical vibration's kinetic energy is 77% O and 13% Si, and the highest one's 93% H.", "The structure's symmetry forbids piezoelectricity."], "on_the_method": {"known_error": "In our tests against measurements, in r²SCAN, electronic permittivities of main-group and closed-shell compounds were typically 4% too high (65 crystals), and static ones under 20 were 4% off (85, mostly measured at room temperature), but no tested crystal was molecular or hydrogen-bonded."}}, "run_times": {"this_property": ["r²SCAN DFPT Γ-point phonons, permittivity and Born charges with their ground state (30 atoms, 36 k-points, further k-points of its own for the field's response): 44 s on 16 vCPUs (AMD EPYC)."]}}